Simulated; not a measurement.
{"film": "amorphous In–Ga–Zn oxide (In:Ga:Zn = 2:1:1)", "defect": "one added H", "method": "Plane-wave PAW DFT in VASP 6.6.1, with the potentials In_d, Ga_d_GW, Zn, O and H, at 450 eV, in a periodic amorphous cell of about 72 metal atoms, made self-consistent at the one k-point (¼, ¼, ¼). Each run begins with a rough one in PBEsol, which in a charged cell gives a BRMIX warning, as it starts from neutral atoms. Every run is a single point at a structure that r²SCAN relaxed in our DFT code, in a cell that a learned potential had quenched. A defect's structure is a minimum from a search about one site. It needn't be the lowest there, nor its charge the stable one. The cell has one defect for about 100 O, and a uniform background cancels any charge. Its O are matched to the perfect film's by the least movement, which also names any vacant site, and a distance from the defect is from the nearest of that site and its H. r²SCAN and LAK are meta-GGAs, and HSE06 is a screened hybrid. A shift is a core electron's binding energy, as XPS sees it, less its element's mean in the perfect cell. An initial-state shift has no hole, and is that of the depth of r²SCAN's 1s level, for the metals too. A shift with the hole comes from the cost in total energy of taking an electron from one atom's O 1s, In 3d, Ga 2p or Zn 2p shell and out of the cell, while the valence electrons relax, without spin, and the atoms and the other core electrons are held. That cost less the 1s level's depth is set against its mean over eight O, or two atoms of that metal, drawn at random from the perfect cell, and the difference is added to the initial-state shift. A defect's cell is aligned with the perfect one on the levels of the half of the atoms that lie furthest from the defect. The atoms described are any hydroxyl's O, the nearest metal to any H on metal and, where electrons are trapped, the nearby metal or pair of metals whose spheres gain most s electrons in r²SCAN. Beside an H, those must also match the metals that hold the electrons in our DFT code. If that leaves no O or no metal, the most changed one is added, which is that within 4 Å whose 1s level the defect moves most, up or down. In, Ga and Zn count as bonded to O within 2.65, 2.35 and 2.5 Å, and to H within 2.45, 2.2 and 2.25, and H to O within 1.3.", "film's_making": "The film is modelled by 8 cubic, periodic and stoichiometric cells of 171 atoms, with no surface and no hydrogen of their own. A learned potential cooled each from a melt, at 10 K/ps from 1,900 to 700 K, at no pressure. r²SCAN relaxed the cells to zero pressure, though a cube keeps a shear stress of about 1 GPa, and aged them: it put a vacancy (neutral, and +2) or a proton at each O, or a hydride beside each metal atom, relaxed, undid that and relaxed again, and kept any form that was over 0.04 eV lower with no O–O or metal–metal bond. A wider search can still find lower ones. A sputtered or ALD film isn't made so, and its structure may differ.", "known_errors": "An initial-state shift can have the wrong sign beside a defect: in our first 450 or so defects, r²SCAN's hole added 0.4 to 1.0 eV at a hydroxyl, and took 0.3 to 1.0 eV from a metal with trapped electrons, 0.2 ± 0.1 from a hydride's metal and 0.1 ± 0.2 from an O beside a vacancy. Beside a charged defect that was alone, with no free carriers, the shifts would be roughly 0.2 eV higher for each positive charge and lower for each negative one, which can be 100% of them, and that isn't added. The few drawn atoms leave the zero of the shifts with a hole unsure by about 0.04 eV, or 8% of a shift of 0.5 eV. In five defects' cells, a cutoff of 600 eV or four k-points moved r²SCAN's shifts by at most 0.01 eV, or 2% of their mean size. Between gases, such shifts were within about 5% of those of PySCF with all electrons, though each metal had only two or three gases. No larger cell was tried, and no second code has repeated a film.", "lab_check": "Against hydroxyls' measured O 1s shifts in eight crystalline hydroxides and oxyhydroxides, r²SCAN's were 14% (0.16 eV) off on average, mostly too small, which passes our bar of 25%. LAK's and HSE06's were 12% off. In amorphous InGaZnO₄, ZnGa₂O₄ and ZnAl₂O₄, seven separations of O 1s from a metal's line, less the same in that metal's own oxide, were 92% (0.23 eV) off in r²SCAN, which misses that bar, though the sources themselves scatter by 0.1 to 0.3 eV. The shifts of metal–metal bonds in GaSe and InSe had the right sign and were 33% too small, but are too few for a test. No shift at a vacancy or a hydride was checked.", "series": "XPS shifts: added H atoms in amorphous In–Ga–Zn oxide (In:Ga:Zn = 2:1:1)", "cell": {"name": "cell 5, site 170", "atoms_with_no_defect": "In36 Ga18 Zn18 O99", "side_Å": 13.19, "film's_density_g/cm³": 6.1}, "charge": "+1", "hydrogen_is": "a hydroxyl", "atoms_within_4_Å_of_the_defect_or_described_below,_by_their_numbers_in_this_cell,_xyz_in_Å": "H 171: 0.00 0.00 0.00; O 143: 0.58 -0.74 0.30; O 170: -0.42 1.81 -0.29; Ga 52: 1.51 0.11 1.83; O 122: -0.02 0.96 2.42; In 20: 1.54 -1.26 -1.76; In 7: -0.76 -2.65 0.16; O 128: -2.40 -1.37 0.48; O 104: -0.36 -2.17 -1.82; O 87: 2.34 1.48 0.84; Ga 53: 1.16 2.67 0.07; O 140: 1.78 0.75 -2.21; Zn 59: -1.12 2.28 1.50; O 123: -1.15 0.95 -3.00; In 15: -1.85 2.44 -1.64; O 136: 2.39 -1.54 2.17; Ga 38: -3.58 -0.27 -0.39; O 151: -3.34 1.54 -0.42; O 145: 3.42 -1.48 -0.81; Ga 40: 0.60 0.97 -3.65; O 155: 1.00 -3.66 0.85", "atoms": [{"line": "O 1s of atom 143", "is": "a hydroxyl's O", "neighbours_(and_how_many_O_each_metal_has)": "Ga at 1.98 Å (5 O), In at 2.32 Å (5 O), In at 2.34 Å (5 O); H at 0.986 Å", "from_the_defect_Å": 0.99, "in_the_perfect_film": "Ga at 1.81 Å (4 O), In at 2.11 Å (5 O), In at 2.13 Å (5 O)", "moved_from_there_Å": 0.39, "initial-state_shift_in_r²SCAN_eV": 0.8, "of_which_the_change_from_the_perfect_film_eV": 1.33, "shift_with_the_hole_eV": {"r²SCAN": 1.44, "LAK": 1.54, "HSE06": 1.43}}, {"line": "In 3d of atom 7", "is": "the most changed metal within 4 Å", "neighbours": "O at 2.08, 2.11, 2.11, 2.14 and 2.34 Å; nearest metal In at 3.30 Å", "from_the_defect_Å": 2.76, "in_the_perfect_film": "O at 2.09, 2.12, 2.13, 2.13 and 2.20 Å; nearest metal In at 3.22 Å", "moved_from_there_Å": 0.04, "initial-state_shift_in_r²SCAN_eV": -0.01, "of_which_the_change_from_the_perfect_film_eV": 0.36, "shift_with_the_hole_eV": {"r²SCAN": -0.01, "LAK": -0.05, "HSE06": 0.01}}], "other_atoms_within_4_Å": {"columns": "the atom (and its neighbours), its distance from the defect in Å, its initial-state shift in r²SCAN, and the change in that from the perfect film, in eV", "rows": ["O 170 (InGaZn) 1.89 0.02 0.30", "Ga 52 (5 O, was 4 O) 2.38 0.53 0.30", "O 122 (InGaZn) 2.60 0.15 -0.05", "In 20 (5 O) 2.65 0.12 0.33", "O 128 (In2Ga) 2.81 -0.08 0.13", "O 104 (In3) 2.86 -0.52 0.32", "O 87 (InGa2) 2.89 0.44 0.00", "Ga 53 (4 O) 2.91 0.29 0.10", "O 140 (In2Ga) 2.94 -0.07 0.11", "Zn 59 (4 O) 2.95 0.26 0.05", "O 123 (InGa2) 3.35 0.42 0.06", "In 15 (5 O) 3.48 0.18 0.09", "O 136 (In3Ga) 3.57 0.78 0.15", "Ga 38 (4 O) 3.61 0.27 0.03", "O 151 (In2Ga) 3.70 -0.02 0.01", "O 145 (In2Zn2) 3.81 0.44 0.26", "Ga 40 (4 O) 3.82 0.04 0.04", "O 155 (In3) 3.89 0.04 0.23"]}, "initial-state_shifts_in_r²SCAN_of_the_cell's_98_O_other_than_a_hydroxyl's": {"mean_change_from_the_perfect_film_of_the_11_within_4_Å_eV": 0.14, "greatest_eV": {"here": 0.82, "at_the_same_sites_in_the_perfect_film": 0.77}, "number_over_+0.8_eV": {"here": 1, "at_the_same_sites_in_the_perfect_film": 0}}, "rough_addition_to_the_shifts_beside_the_defect_if_it_were_alone,_with_no_background_or_free_carriers,_as_a_point_charge_in_the_film's_calculated_static_permittivity_eV": 0.18, "mean_seconds_for_one_hole_on_16_vCPUs,_with_the_last_two_starting_from_r²SCAN's_orbitals": {"the start in PBEsol": 256, "r²SCAN": 432, "LAK": 512, "HSE06": 2352}, "run_times": ["r²SCAN ground state, with core levels and field gradients, in VASP, 2 runs (171 to 172 atoms): 537 to 950 s each on 16 vCPUs (AMD EPYC, Intel Xeon).", "single points with a core hole in r²SCAN, then LAK, then HSE06, in VASP, 2 runs (172 atoms): 3,083 to 4,024 s each on 16 vCPUs (Intel Xeon).", "LAK ground state, with core levels and field gradients, in VASP (172 atoms): 1,170 s on 16 vCPUs (AMD EPYC).", "HSE06 ground state, with core levels and field gradients, in VASP (172 atoms): 4,115 s on 16 vCPUs (Intel Xeon)."]}